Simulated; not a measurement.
{"material": "amorphous SiO₂/largely crystalline HfO₂ with an oxide layer of 75% Mg and 25% W", "family": "dipole layers between amorphous silica and largely crystalline hafnia", "design": {"dopant": "Mg", "codopant": "W", "share": 25}, "added_cations_1e14_per_cm2": {"Mg": 5.44, "W": 1.81}, "method": "Learned potentials made this structure. NEP89 quenched the two films, and PET-MAD relaxed them, and then, with every mass set to 25 u, melted the middle of the stack at 5000 K, held it at 3200 K for 4.5 ps, cooled it to 1400 K in 9 ps and then to 100 K, and relaxed it. r²SCAN at 500 eV (PAW, Γ point, dipole correction) then relaxed it for up to 12 steps, towards 0.12 eV/Å. Atoms tagged 0 stayed where the potentials put them, and those tagged 2 moved as one body. The undoped stacks' and crystalline oxides' values were calculated beforehand in the DFT code, with the same PAW files. A threshold shift is the vacuum step of a blank, which is the same stack with a layer of HfO₂, less this stack's.", "check_against_measurements": "This method missed its check: for six elements, differences between mean shifts were 0.32 V off, where 0.25 was allowed and predicting no change gives 0.44. That supports a large change's direction, and not its size. The other quantities are unchecked. No measured shift was compared for W.", "limits": "There is no silicon channel, gate metal or fixed charge, and the layer was put at the interface by hand. The potentials have no explicit long-range electrostatics. PET-MAD's energies favour large dipoles more than r²SCAN's do, so it probably exaggerates differences between layers. The slab's free faces can set its gap. The melt's height is fixed by an assumed volume for each oxide, which the added thickness mostly repeats.", "note": "This is one small glass. Its step scatters from glass to glass by 0.6 to 1.2 V, depending on the layer, so only the mean of many is a prediction. A state's shares are as the DFT code divides it among the atoms, and another division would give other shares.", "zero_of_the_shifts": "The blank only adds HfO₂ to HfO₂, which should shift nothing, yet its vacuum step lies 0.26 ± 0.05 V from that of the stack with no layer, for an unknown cause. So the zero of these shifts is unsure by about that much, and those from the blank were mostly more negative than the measured ones. This layer's mean shift is negative from the blank and positive from the stack with no layer, so the calculation doesn't show which way it moves a threshold.", "threshold_shift_of_all_cells_V": {"mean": -0.252, "standard_error": 0.067, "cells": 127, "mean_from_the_stack_with_no_layer": 0.016}, "r2SCAN": {"vacuum_step_hafnia_less_silica_eV": -2.099, "slab_gap_eV": 2.74, "highest_filled_state_shares": {"O": 0.95, "Si": 0.04, "Hf": 0.0, "Mg": 0.01, "W": 0.0}, "lowest_empty_state_shares": {"O": 0.38, "Si": 0.01, "Hf": 0.07, "Mg": 0.0, "W": 0.54}, "threshold_shift_V": 0.809, "largest_force_left_eV_per_angstrom": 0.232, "dopants": {"Mg": {"effective_coordination_number": 4.08, "oxygen_bond_angstrom": 2.006, "share_of_its_oxygens_on_Si": 0.5, "share_of_its_oxygens_on_Hf": 0.31}, "W": {"effective_coordination_number": 4.3, "oxygen_bond_angstrom": 1.806, "share_of_its_oxygens_on_Si": 0.11, "share_of_its_oxygens_on_Hf": 0.56}}, "Si_O_Si_bridges": 45, "oxygens_on_one_Si": 7, "O_O_bonds": 0}, "structure_from_the_learned_potentials": {"cell_angstrom": [10.5, 10.5, 29.0], "elements": "O O O Si O Si Si Si Si O O O Si O O Si O O Si O Si O O Si O Si O Si O Si O O O O O Si O O Si O Si O O O O O O Si O O O O O O O Si O Si Si Si Si O Si O O O O O Si O O O O Hf O Hf Hf O O O O O O O O O Hf Hf O O O Hf O Hf O O O O Hf O Hf O O O Hf O Hf Hf O O O O Hf Hf Hf O Hf Hf O Hf O O O Hf Hf Hf O O O Hf O Hf O O O O O O O O Hf O O O O O O Mg O Mg O O Mg W O O Mg Mg Mg W O O O O", "tags": "10100111100101111100001100001000111111010101001000010001111010110101010022122122122221112121112222212211211121221221111211112212122111212111122211111111111111111111", "positions_angstrom": [[2.898, 5.584, 10.388], [8.64, 5.703, 7.67], [2.447, 9.921, 9.187], [5.654, 4.928, 6.86], [6.681, 10.021, 8.97], [6.007, 0.964, 9.26], [0.216, 5.814, 13.464], [2.954, 5.998, 11.983], [1.737, 4.901, 9.414], [6.353, 4.644, 8.307], [8.553, 8.902, 7.552], [1.224, 2.22, 15.079], [1.719, 0.686, 8.651], [8.188, 0.804, 12.14], [9.569, 5.33, 12.434], [9.136, 10.037, 11.648], [4.819, 0.74, 10.312], [0.074, 10.118, 12.304], [2.967, 1.622, 6.082], [2.766, 3.223, 5.771], [8.082, 9.222, 9.049], [2.188, 3.916, 8.14], [7.686, 7.827, 9.823], [1.459, 2.43, 10.982], [8.873, 7.211, 5.523], [7.969, 4.474, 8.517], [9.904, 9.843, 5.511], [2.728, 4.519, 6.724], [7.243, 6.152, 11.8], [0.227, 0.651, 6.052], [0.451, 7.987, 6.892], [4.494, 1.259, 5.588], [7.627, 3.499, 12.231], [9.125, 10.008, 10.011], [8.471, 4.581, 10.043], [2.734, 8.39, 9.494], [0.978, 1.449, 9.839], [6.079, 8.532, 11.918], [8.563, 2.838, 6.129], [0.852, 2.223, 12.435], [8.208, 5.837, 6.099], [7.085, 1.961, 10.038], [2.876, 1.287, 7.676], [5.702, 1.917, 12.282], [8.455, 3.114, 7.743], [5.592, 3.574, 5.995], [1.464, 6.441, 12.61], [9.53, 8.482, 6.338], [0.432, 0.506, 7.668], [6.58, 5.996, 6.052], [1.726, 0.815, 5.39], [1.728, 8.026, 10.656], [4.114, 5.325, 6.986], [0.811, 6.047, 8.679], [7.326, 1.817, 5.714], [7.383, 7.731, 11.414], [3.082, 2.243, 11.125], [4.182, 1.193, 11.856], [4.509, 8.626, 11.616], [1.43, 6.865, 7.427], [7.218, 2.001, 11.645], [1.761, 5.754, 6.276], [8.26, 4.892, 11.612], [1.017, 3.93, 10.489], [8.563, 4.352, 5.443], [3.522, 4.723, 12.831], [5.712, 1.647, 7.827], [4.277, 8.371, 10.048], [5.797, 2.002, 6.256], [3.796, 7.354, 12.39], [2.737, 7.598, 8.057], [9.898, 2.016, 5.748], [8.201, 2.997, 21.797], [9.674, 9.996, 23.181], [5.576, 2.969, 15.085], [9.676, 2.996, 23.182], [1.837, 8.246, 22.078], [6.437, 8.169, 19.918], [0.47, 4.744, 23.549], [2.95, 6.496, 21.794], [8.297, 1.634, 15.6], [5.671, 6.498, 21.6], [8.529, 1.247, 23.61], [3.278, 4.746, 23.608], [8.199, 6.499, 21.798], [3.613, 1.855, 13.477], [6.099, 2.931, 19.423], [2.573, 8.146, 18.27], [0.47, 8.247, 23.552], [3.966, 9.509, 18.786], [5.67, 9.996, 21.6], [5.847, 10.086, 19.381], [4.691, 1.433, 19.11], [10.295, 6.809, 19.531], [0.424, 2.995, 21.594], [5.718, 1.246, 23.557], [2.952, 2.996, 21.793], [8.53, 8.248, 23.61], [4.424, 2.995, 23.184], [7.005, 1.194, 20.046], [7.087, 1.247, 22.085], [3.277, 1.247, 23.607], [4.733, 4.344, 18.973], [1.457, 4.905, 16.634], [7.089, 4.747, 22.084], [6.698, 5.394, 15.038], [5.653, 6.318, 19.485], [0.169, 10.061, 19.537], [0.421, 9.995, 21.595], [6.917, 4.816, 20.011], [0.422, 6.497, 21.595], [8.53, 4.749, 23.609], [0.545, 8.284, 15.846], [7.085, 8.248, 22.087], [1.839, 4.745, 22.078], [3.615, 0.278, 16.313], [3.028, 4.598, 18.026], [3.02, 0.875, 18.127], [0.591, 7.216, 17.754], [4.421, 9.996, 23.185], [1.444, 9.953, 17.982], [6.865, 10.169, 17.699], [1.766, 4.352, 19.616], [7.34, 3.327, 15.838], [1.838, 1.247, 22.078], [9.675, 6.497, 23.181], [6.305, 6.686, 17.538], [5.719, 4.746, 23.554], [9.655, 9.587, 16.417], [4.422, 6.495, 23.184], [5.673, 2.995, 21.6], [8.526, 0.498, 17.189], [10.324, 6.974, 14.515], [4.136, 5.386, 16.269], [3.277, 8.246, 23.606], [2.525, 7.967, 16.303], [0.469, 1.247, 23.549], [9.499, 1.065, 18.936], [9.354, 8.509, 19.559], [1.456, 8.171, 20.005], [0.107, 3.141, 19.499], [2.949, 9.997, 21.794], [8.198, 9.997, 21.797], [5.717, 8.246, 23.559], [0.867, 4.517, 14.144], [1.562, 1.297, 19.865], [3.113, 2.745, 17.255], [2.18, 3.27, 13.402], [9.672, 4.858, 19.433], [5.016, 3.484, 13.317], [3.698, 6.574, 18.797], [0.184, 2.771, 17.507], [3.973, 1.942, 15.482], [0.423, 3.643, 15.926], [8.577, 8.563, 12.144], [1.545, 9.382, 14.361], [1.276, 8.563, 12.425], [0.858, 0.708, 13.72], [3.45, 9.233, 15.133], [5.54, 6.412, 15.934], [7.14, 2.955, 17.722], [9.248, 4.23, 15.651], [3.914, 10.035, 12.294], [5.069, 7.918, 15.127]]}, "structure_after_r2SCAN": {"cell_angstrom": [10.5, 10.5, 29.0], "elements": "O O O Si O Si Si Si Si O O O Si O O Si O O Si O Si O O Si O Si O Si O Si O O O O O Si O O Si O Si O O O O O O Si O O O O O O O Si O Si Si Si Si O Si O O O O O Si O O O O Hf O Hf Hf O O O O O O O O O Hf Hf O O O Hf O Hf O O O O Hf O Hf O O O Hf O Hf Hf O O O O Hf Hf Hf O Hf Hf O Hf O O O Hf Hf Hf O O O Hf O Hf O O O O O O O O Hf O O O O O O Mg O Mg O O Mg W O O Mg Mg Mg W O O O O", "tags": "10100111100101111100001100001000111111010101001000010001111010110101010022122122122221112121112222212211211121221221111211112212122111212111122211111111111111111111", "positions_angstrom": [[2.95, 5.552, 10.386], [8.64, 5.703, 7.67], [2.406, 9.912, 9.232], [5.654, 4.928, 6.86], [6.681, 10.021, 8.97], [6.019, 0.962, 9.241], [0.282, 5.63, 13.52], [3.02, 5.916, 11.991], [1.754, 4.907, 9.413], [6.353, 4.644, 8.307], [8.553, 8.902, 7.552], [1.342, 1.919, 14.959], [1.719, 0.686, 8.651], [8.205, 0.753, 12.125], [9.64, 5.173, 12.476], [9.164, 10.002, 11.637], [4.826, 0.727, 10.279], [0.122, 10.032, 12.255], [2.967, 1.622, 6.082], [2.766, 3.223, 5.771], [8.082, 9.222, 9.049], [2.188, 3.916, 8.14], [7.696, 7.816, 9.815], [1.498, 2.442, 10.953], [8.873, 7.211, 5.523], [7.969, 4.474, 8.517], [9.904, 9.843, 5.511], [2.728, 4.519, 6.724], [7.345, 6.112, 11.81], [0.227, 0.651, 6.052], [0.451, 7.987, 6.892], [4.494, 1.259, 5.588], [7.714, 3.416, 12.212], [9.141, 9.988, 10.004], [8.496, 4.557, 10.037], [2.709, 8.372, 9.498], [0.978, 1.481, 9.815], [6.084, 8.44, 11.9], [8.563, 2.838, 6.129], [0.924, 2.179, 12.411], [8.208, 5.837, 6.099], [7.108, 1.941, 10.011], [2.876, 1.287, 7.676], [5.736, 1.894, 12.251], [8.455, 3.114, 7.743], [5.592, 3.574, 5.995], [1.51, 6.259, 12.625], [9.53, 8.482, 6.338], [0.432, 0.506, 7.668], [6.58, 5.996, 6.052], [1.726, 0.815, 5.39], [1.716, 7.947, 10.652], [4.114, 5.325, 6.986], [0.811, 6.047, 8.679], [7.326, 1.817, 5.714], [7.421, 7.685, 11.405], [3.121, 2.247, 11.083], [4.217, 1.173, 11.808], [4.518, 8.582, 11.589], [1.43, 6.865, 7.427], [7.25, 1.955, 11.609], [1.761, 5.754, 6.276], [8.325, 4.824, 11.619], [1.039, 3.947, 10.502], [8.563, 4.352, 5.443], [3.633, 4.656, 12.832], [5.712, 1.647, 7.827], [4.257, 8.331, 10.035], [5.797, 2.002, 6.256], [3.781, 7.337, 12.417], [2.737, 7.598, 8.057], [9.898, 2.016, 5.748], [8.536, 2.215, 21.493], [10.009, 9.214, 22.877], [5.72, 2.385, 15.065], [10.011, 2.214, 22.877], [2.172, 7.464, 21.774], [6.756, 7.388, 19.57], [0.805, 3.962, 23.245], [3.285, 5.714, 21.49], [8.528, 0.976, 15.395], [6.006, 5.716, 21.296], [8.864, 0.466, 23.306], [3.613, 3.964, 23.304], [8.534, 5.718, 21.494], [3.622, 1.726, 13.403], [6.364, 2.165, 19.19], [2.9, 7.406, 17.952], [0.804, 7.465, 23.248], [4.299, 8.756, 18.436], [6.005, 9.215, 21.296], [6.142, 9.31, 19.086], [4.984, 0.685, 18.887], [10.641, 6.053, 19.269], [0.758, 2.214, 21.289], [6.053, 0.464, 23.253], [3.287, 2.215, 21.489], [8.864, 7.467, 23.306], [4.759, 2.213, 22.88], [7.329, 0.423, 19.727], [7.422, 0.466, 21.781], [3.612, 0.465, 23.303], [5.084, 3.587, 18.58], [1.449, 4.218, 16.832], [7.424, 3.965, 21.78], [6.514, 4.758, 14.431], [6.0, 5.548, 19.156], [0.402, 9.284, 19.149], [0.756, 9.213, 21.29], [7.227, 4.038, 19.713], [0.756, 5.715, 21.291], [8.865, 3.967, 23.305], [0.76, 8.06, 15.85], [7.42, 7.466, 21.783], [2.174, 3.963, 21.774], [3.874, -0.325, 16.018], [3.298, 3.895, 17.842], [3.334, 0.146, 17.885], [0.835, 6.675, 17.507], [4.756, 9.214, 22.88], [1.815, 9.218, 17.662], [7.152, 9.54, 17.444], [2.13, 3.645, 19.469], [7.551, 2.607, 15.614], [2.173, 0.465, 21.774], [10.01, 5.715, 22.877], [6.576, 5.754, 17.144], [6.054, 3.964, 23.25], [9.963, 9.226, 16.953], [4.757, 5.713, 22.88], [6.008, 2.214, 21.296], [8.687, 0.218, 17.278], [10.374, 6.818, 14.526], [4.132, 4.779, 15.966], [3.612, 7.464, 23.302], [2.694, 7.384, 15.974], [0.804, 0.465, 23.245], [9.843, 0.495, 19.079], [9.661, 7.695, 19.473], [1.823, 7.416, 19.701], [0.43, 2.356, 19.235], [3.284, 9.215, 21.49], [8.533, 9.216, 21.493], [6.052, 7.464, 23.255], [0.941, 4.35, 14.251], [1.929, 0.517, 19.545], [3.247, 2.055, 17.097], [2.3, 3.202, 13.375], [10.025, 4.087, 19.208], [5.194, 3.432, 13.438], [4.041, 5.852, 18.521], [-0.044, 2.036, 17.216], [4.093, 1.405, 15.293], [0.411, 3.183, 15.844], [8.6, 8.533, 12.144], [1.612, 9.143, 14.292], [1.139, 8.344, 12.408], [1.14, 0.532, 13.542], [3.614, 8.667, 14.814], [5.606, 5.731, 15.621], [7.503, 2.102, 17.512], [9.228, 3.811, 15.525], [3.971, 9.998, 12.255], [5.244, 7.349, 15.03]]}, "run_times": ["melt and quench of 2 cells with the learned potential PET-MAD, 64 runs (164 atoms): 1,999 to 5,488 s each on 4 vCPUs (AMD EPYC, Intel Xeon).", "r²SCAN relaxation, 128 runs (164 atoms): 104 to 896 s each on 16 vCPUs (AMD EPYC, Intel Xeon).", "HSE06 single point, 4 runs (164 atoms): 408 to 715 s each on 16 vCPUs (AMD EPYC, Intel Xeon)."]}